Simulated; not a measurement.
{"formula": "C10H14MgN4O8", "space_group": "P-1", "property": "orbital make-up of the electronic states", "method": {"name": "r²SCAN+rVV10, with Löwdin's projections of the states", "program": "our DFT code", "known_error": "In our tests on 61 crystals, our DFT code and VASP agreed within 0.05 eV on a centre and 1 point on a share nine times in ten, but another choice of orbitals often changes a share by 10 to 60% of itself, and typically moves a centre by 0.1 eV, or by 0.3 for an early metal's d and 0.7 for a metal's p."}, "notes": ["Our DFT code projects the states on free atoms' orbitals, made orthogonal by Löwdin's method, and our own script averages over energy, so counts and shares are approximate.", "A shell's centre is the mean energy of the middle 80% of its filled states, over all its element's atoms, and its marks are the means around their 10% and 90% points. Its count includes its share of the bonds, so a formally empty shell has one too.", "What a shell has below the lowest energy that is counted, as in the 2s bands of N, O and F, is left out, so its count can be short.", "Energies are from the valence-band top, and states are counted down to −12 eV. A shell may have gaps between its marks, so its centre is a mean and needn't be a level. Weight in a distant band can pull a mark far out, and the centre too.", "The shares of the highest filled and the lowest empty state are means over any states that are degenerate with them. Those within 0.3 eV can differ, since a flatter band nearby can outweigh that state.", "The rest of the states lies in shells that aren't named, such as most elements' outer s, or in no orbital, as between the atoms. Most metals' empty p shells aren't projected on, so their neighbours' counts and shares take in part of that weight.", "The remaining notes are on the crystal's structure and ground state.", "In a crystal of molecules, the gap in r²SCAN+rVV10 was typically 35 to 45% narrower than by G₀W₀ in our tests."], "structure": {"cell": {"a": 5.192, "b": 7.121, "c": 9.524, "alpha": 80.86, "beta": 90.61, "gamma": 73.73}, "sites": [["Mg", "1a", 0, 0, 0], ["C", "2i", 0.1103, 0.1699, 0.7231], ["C", "2i", 0.1605, 0.6906, 0.2543], ["C", "2i", 0.2868, 0.5185, 0.3494], ["C", "2i", 0.3601, 0.5237, 0.809], ["C", "2i", 0.4662, 0.5934, 0.6843], ["O", "2i", 0.1726, 0.1898, 0.086], ["O", "2i", 0.2091, 0.0265, 0.8216], ["O", "2i", 0.2172, 0.2102, 0.609], ["O", "2i", 0.2616, 0.0314, 0.3656], ["N", "2i", 0.2711, 0.7462, 0.135], ["N", "2i", 0.4893, 0.3576, 0.8963], ["H", "2i", 0.1668, 0.603, 0.843], ["H", "2i", 0.1929, 0.4743, 0.4451], ["H", "2i", 0.2334, 0.143, 0.1871], ["H", "2i", 0.2296, 0.0982, 0.448], ["H", "2i", 0.3114, 0.2381, 0.0348], ["H", "2i", 0.3554, 0.731, 0.6173], ["H", "2i", 0.4498, 0.9492, 0.3771]], "relaxed_in": "r²SCAN+rVV10", "starting_structure": "a measured one from the Crystallography Open Database"}, "values": {"filled_shells": {"C 2p": {"electrons_per_atom": 2.6, "centre_eV": -4.87, "lower_mark_eV": -10.0, "upper_mark_eV": -1.1}, "O 2p": {"electrons_per_atom": 4.9, "centre_eV": -2.76, "lower_mark_eV": -6.8, "upper_mark_eV": -0.4}, "N 2p": {"electrons_per_atom": 3.4, "centre_eV": -3.83, "lower_mark_eV": -9.8, "upper_mark_eV": -0.2}, "H 1s": {"electrons_per_atom": 0.5, "centre_eV": -5.87, "lower_mark_eV": -8.9, "upper_mark_eV": -3.0}}, "shares_within_0.3_eV_of_the_valence_band_top_percent": {"O 2p": 49, "N 2p": 28, "C 2p": 11, "H 1s": 2, "the rest": 9}, "shares_within_0.3_eV_of_the_conduction_band_bottom_percent": {"C 2p": 51, "N 2p": 38, "O 2p": 6, "the rest": 4}, "shares_of_the_highest_filled_state_percent": {"N 2p": 41, "O 2p": 33, "C 2p": 13, "H 1s": 2, "the rest": 11}, "shares_of_the_lowest_empty_state_percent": {"C 2p": 48, "N 2p": 46, "O 2p": 1, "the rest": 4}}, "ground_state": {"method": "r²SCAN+rVV10", "program": "our DFT code", "energy_above_hull_meV_per_atom": 213, "magnetic_order": "none"}, "notes_on_the_results": {"notes": ["The remaining notes are on the crystal's structure and ground state.", "Its volume ends 7% smaller than in the measured structure from which it began. The calculation leaves out thermal and zero-point expansion."]}, "run_times": {"this_property": ["Our DFT code, r²SCAN+rVV10 single point with density of states (37 atoms, 60 k-points, 594-point k-mesh for the density of states): 64 s on 16 vCPUs (AMD EPYC)."]}}